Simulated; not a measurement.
{"formula": "KNa3Pa2Se6", "space_group": "C2/m", "property": "Bader charges", "method": {"name": "r²SCAN+rVV10, with Bader's analysis of the density", "program": "our DFT code", "known_error": "In our tests on over 100 crystals, our DFT code's and VASP's mean charges of an element differed by 0.01 e in the median, and by about 0.3 e at most, in perchlorates, where our DFT code's match a calculation with all the electrons."}, "notes": ["A Bader charge is not an oxidation state: in a salt it's usually smaller, and in an alloy it also counts how the atoms share the space.", "Our own script averages the atoms' charges, and gives any maximum of the density on a bond between two like atoms of a non-metal or metalloid to those atoms.", "The values leave out spin–orbit coupling.", "The remaining notes are on the crystal's structure and ground state.", "Few compounds of Pa have been made, so a missing competing phase is likelier than usual.", "A partly filled 5f shell has several states in r²SCAN, and a calculation can end in one that is up to 0.1 eV per atom above the lowest, with another gap and another ranking of the magnetic orders.", "r²SCAN puts the filled 5f levels of protactinium too high and the empty ones too low, so the real gap may be much wider than r²SCAN's.", "With spin–orbit coupling a gap in r²SCAN+rVV10 is usually too narrow, so it needn't be nearer the real one than the gap without.", "r²SCAN+rVV10 can choose the wrong magnetic order, or give one to a crystal that really has none."], "caution": "The crystal's structure or ground state is in some doubt; see the notes after the results.", "structure": {"cell": {"a": 18.273, "b": 4.257, "c": 8.649, "beta": 101.44}, "sites": [["K", "2a", 0, 0, 0], ["Na", "2c", 0, 0, 0.5], ["Na", "4i", 0.3439, 0, 0.1676], ["Pa", "4i", 0.3374, 0, 0.6709], ["Se", "4i", 0.1724, 0, 0.5685], ["Se", "4i", 0.1779, 0, 0.1135], ["Se", "4i", 0.4889, 0, 0.7258]], "relaxed_in": "r²SCAN+rVV10", "starting_structure": "a calculated one from the Alexandria database"}, "values": {"mean_charges_e": {"K": 0.77, "Na": 0.86, "Pa": 2.1, "Se": -1.26}, "mean_basin_volumes_Å3": {"K": 19.5, "Na": 10.1, "Pa": 21.8, "Se": 39.4}}, "ground_state": {"method": "r²SCAN+rVV10", "program": "our DFT code", "energy_above_hull_meV_per_atom": 60, "magnetic_order": "antiferromagnetic"}, "notes_on_the_results": {"notes": ["The remaining notes are on the crystal's structure and ground state.", "The ground state's moments on protactinium are the spins alone, without the orbital moments that spin–orbit coupling brings. The real moments on protactinium, and their order, may be quite different, or they may vanish.", "The ground state's band edges weren't searched for again with spin–orbit coupling, so its gap with that may be too wide."]}, "run_times": {"this_property": ["Our DFT code, r²SCAN+rVV10 single point with Bader charges (24 atoms, 72 k-points, spin-polarised): 5.4 min on 16 vCPUs (Intel Xeon)."]}}